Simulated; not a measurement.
{"formula": "CaNiAl", "space_group": "Pnma", "property": "orbital make-up of the electronic states", "method": {"name": "r²SCAN, with Löwdin's projections of the states", "program": "our DFT code", "known_error": "In our tests on 61 crystals, our DFT code and VASP agreed within 0.05 eV on a centre and 1 point on a share nine times in ten, but another choice of orbitals often changes a share by 10 to 60% of itself, and typically moves a centre by 0.1 eV, or by 0.3 for an early metal's d and 0.7 for a metal's p."}, "notes": ["Our DFT code projects the states on free atoms' orbitals, made orthogonal by Löwdin's method, and our own script averages over energy, so counts and shares are approximate.", "A shell's centre is the mean energy of the middle 80% of its filled states, over all its element's atoms, and its marks are the means around their 10% and 90% points. Its count includes its share of the bonds, so a formally empty shell has one too.", "Energies are from the Fermi level, and states are counted down to −12 eV, or −17 for Al 3p. A shell may have gaps between its marks, so its centre is a mean and needn't be a level. Weight in a distant band can pull a mark far out, and the centre too.", "Densities of states are of both spins, and are converged to about 5%, except beside narrow peaks and in dips. Those at the Fermi level are averaged over about 0.1 eV, so beside a steep edge they take in its tail.", "The rest of the states lies in shells that aren't named, such as most elements' outer s, or in no orbital, as between the atoms. Most metals' empty p shells aren't projected on, so their neighbours' counts and shares take in part of that weight.", "The empty d shell of Ca is projected on for the shares, and not for the counts.", "The d shell of Ca is wide enough to take in part of the neighbours' states, so its weight at the Fermi level can be too high."], "caution": "The crystal's structure or ground state is in some doubt; see the notes after the results.", "values": {"filled_shells": {"Ni 3d": {"electrons_per_atom": 9.0, "centre_eV": -1.67, "lower_mark_eV": -2.4, "upper_mark_eV": -1.0}, "Al 3p": {"electrons_per_atom": 2.7, "centre_eV": -2.5, "lower_mark_eV": -5.3, "upper_mark_eV": -0.4}}, "states_at_the_fermi_level_per_eV_per_atom": 0.5, "mean_states_per_eV_per_atom_in_ranges_from_the_fermi_level": {"−1.5 to 0 eV": 0.99, "−0.3 to 0 eV": 0.58, "0 to 0.3 eV": 0.5, "0 to 1.5 eV": 0.49}, "shares_at_the_fermi_level_percent": {"Al 3p": 35, "Ni 3d": 31, "Ca 3d": 20, "the rest": 15}, "states_at_the_fermi_level_per_eV_per_atom_of_its_element": {"Ca 3d": 0.3, "Ni 3d": 0.46, "Al 3p": 0.52}}, "structure": {"cell": {"a": 6.966, "b": 4.102, "c": 7.8}, "sites": [["Ca", "4c", 0.0295, 0.25, 0.173], ["Ni", "4c", 0.2893, 0.25, 0.8748], ["Al", "4c", 0.1343, 0.25, 0.5565]], "relaxed_in": "r²SCAN", "starting_structure": "a calculated one from the Alexandria database"}, "ground_state": {"method": "r²SCAN", "program": "our DFT code", "energy_above_hull_meV_per_atom": 109, "magnetic_order": "none"}, "notes_on_the_results": {"notes": ["Within 1.5 eV of the Fermi level the density of states, per eV and atom and averaged over about 0.1 eV, is highest (5.07) at the lower end of that range. Within 1.5 eV of the Fermi level it is lowest (0.44) at the upper end of that range.", "The remaining notes are on the crystal's structure and ground state.", "Another structure of this formula, one built by analogy with a form of CaPdAl, in space group Pbcm, lies 42 meV per atom below the crystal."]}, "run_times": {"this_property": ["Our DFT code, r²SCAN single point with density of states, 2 runs (12 atoms, 225 k-points, 1,440-point k-mesh for the density of states): 22 to 23 s each on 16 vCPUs (AMD EPYC).", "Of these, the runs added for the analysis of the shells (methods run: r²SCAN) used 5.9 vCPU-minutes.", "Of these, the runs added for the analysis of the Fermi level (methods run: r²SCAN) used 6.1 vCPU-minutes.", "A calculation may also rest on runs that weren't added for it."]}}